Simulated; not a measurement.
{"formula": "SiO2", "space_group": "P3_221", "property": "point defect", "of": {"defect": "interstitial Ag"}, "method": {"name": "DD-RSH-CAM supercell at one k-point, with the atoms relaxed from where r²SCAN left them after a search in PBEsol, and corrected for its size, with r²SCAN's changes of energy in a larger supercell of 162 atoms", "program": "VASP 6.6.1, with our DFT code for the band gap and the permittivities, and pydefect 0.10.1 for the correction", "known_error": "Only four levels of V to Ni in semiconductors were checked, which were 0.5 eV from measured ones on average and up to 1.2; those tests had no larger supercell, no relaxation in the hybrid and no 4d or 5d guest. This method failed a later check on impurities of many sorts, though it would have passed without the cases in Ge. It missed 6 of 24 measured levels, and we allowed at most a fifth. With each missed one put at a band edge, it was off by 19% of the gap on average, and a guess of mid-gap by 28%. That leaves out 82 more, which it hadn't settled or hadn't been run for. Of the 17 in hosts other than Ge it missed 3, and was off by 14%, against that guess's 25%."}, "notes": ["Charges from +3 to −1 were calculated, in a supercell of 72 atoms whose images lie 9.8 Å apart. There, at one mean-value k-point, away from Γ, VASP relaxed 19 defect structures with PBEsol, and then, with r²SCAN, the best at each charge that the defect held. A relaxation stops, often at its first step in the second functional, once it is predicted to gain under 4 meV more in the first or 8 meV in the second, and that gain is counted. One that runs out of steps may have up to 50 meV left. The size correction (after Kumagai and Oba) uses a static permittivity of 4.4 to 4.6 by axis.", "Where Ag has a partly filled d or f shell, its levels are less sure, since its starting structures and spins come from semilocal functionals, and a hybrid too can misplace such a shell.", "Each charge's spin was chosen at a k-point that splits degenerate levels, and in PBEsol unless another came close there, so a higher one may be the true one. Only its likeliest places were calculated, so a lower one may have been missed. Only the nearest neighbours are listed, so longer bonds may be left out.", "The remaining notes are on the crystal's structure and ground state.", "The gap in r²SCAN is typically 20 to 30% too narrow, by our tests."], "caution": "Some of these results are doubtful; see the notes after them.", "structure": {"cell": {"a": 4.923, "c": 5.418}, "sites": [["Si", "3a", 0.4693, 0, "2/3"], ["O", "6c", 0.1448, 0.7315, 0.5483]], "relaxed_in": "r²SCAN", "starting_structure": "a measured one from the Crystallography Open Database"}, "values": {"host_band_gap_eV": 10.94, "stable_charges": [2, 1, -1], "transition_levels": [{"charges": "+2/+1", "above_valence_band_eV": 1.82, "below_conduction_band_eV": 9.12}, {"charges": "+1/-1", "above_valence_band_eV": 8.51, "below_conduction_band_eV": 2.43}]}, "ground_state": {"method": "r²SCAN", "program": "our DFT code", "energy_above_hull_meV_per_atom": 0, "magnetic_order": "none"}, "notes_on_the_results": {"notes": ["VASP then relaxed the perfect cell and five of the defect's structures in DD-RSH-CAM, on the same lattice. The perfect cell's atoms moved by up to 0.12 Å, which gained 1.12 eV, and the defect's structures were given the same moves beforehand. The valence-band top is the perfect cell's highest level, moved by r²SCAN's step from its k-point to the true top. The gap of 10.94 eV is DD-RSH-CAM's by our DFT code on r²SCAN's structure, plus the 0.09 eV by which relaxing widened it at the cell's k-point. DD-RSH-CAM's share of exact exchange falls from 100% at short range to 42% at long range, which is the inverse of the crystal's electronic permittivity, and is half way between at 0.3 Å.", "With r²SCAN, VASP also relaxed the states that are stable or nearly so in a larger supercell, of 162 atoms whose images lie 13.8 Å apart, and corrected them likewise. That changed their energies by +0.07 eV at +2, +0.11 eV at +1, +0.16 eV at 0 and +0.43 eV at −1. DD-RSH-CAM wasn't run in that cell, and its energies at those charges are given the same changes. A still larger cell might move a level by up to as much again, either way.", "As the Fermi level rises through the gap, the defect's charge goes from +2 to +1, then −1. (+2/+1) lies 1.82 eV above the valence-band top and 9.12 eV below the conduction-band bottom. (+1/−1) lies 8.51 eV above the valence-band top and 2.43 eV below the conduction-band bottom. It takes more than one electron at once (negative U), and there the charge 0 lies 0.13 eV higher.", "Counting from the valence-band top, the study from r²SCAN's energies, in HSE06's gap of 7.8 eV, has (+2/+1) at 0.50 eV; (+1/−1) at 5.99 eV. That puts (+2/+1) 7.28 eV and (+1/−1) 1.79 eV below HSE06's conduction-band bottom.", "At a charge of +1, it has 6 O at 2.27 to 2.59 Å. At a charge of +2, with one unpaired electron and 66% of the atoms' spin on one Ag, it has 6 O at 2.04 to 2.46 Å. At a charge of −1, it has 1 Si at 2.38 Å and 4 O at 2.42 to 2.89 Å, and 2 O atoms have moved 0.9 to 1.0 Å away from it.", "The defect's own relaxation in DD-RSH-CAM gained 0.55 eV at +3, 0.18 eV at +2, 0.15 eV at +1, 0.16 eV at 0 and 0.21 eV at −1.", "The following capture's numbers are only for information, and aren't settled, since one of its two states isn't counted as stable. At a charge of −1 the defect can capture a hole from the valence-band top, which frees 8.38 eV. The atoms then move, by 2.4 amu^½ Å in mass-weighted distance, and give 1.45 eV to phonons, so the emission peaks at 6.93 eV. Of that relaxation, 0.39 eV is the correction for the cell's size, mostly for the ions' polarisation beyond it. The motion and its forces are only those within the cell. By the forces that set off that motion, the phonons' mean energy is 79 meV, and so the Huang–Rhys factor is 18. That makes the band 0.80 eV wide at half its height in the cold, and 0.83 eV at 300 K. The two states' parabolas cross 8.3 eV up, which is the classical barrier to capture without light. Any error in DD-RSH-CAM's gap passes into these energies. This capture is at the level (0/−1), 8.38 eV above the valence-band top and 2.56 eV below the conduction-band bottom. That isn't among the levels above, since the state at a charge of 0 misses being stable by 0.13 eV where it comes nearest. In that state, with one unpaired electron and 46% of the atoms' spin on one Ag, it has 5 O at 2.38 to 2.90 Å and 1 Si at 2.54 Å.", "In the study in r²SCAN, the last hole at a charge of +2 is bound hardly more deeply, if at all, than one that traps itself in the perfect crystal, which gains 0.68 eV with its self-interaction avoided. So it may belong or pass to the host, and that charge may not be stable. In our tests on nine oxides of Zn, Cd or main-group metals, DD-RSH-CAM's gap was always wider than the measured one, by 0.7 eV on average. So this gap may be too wide, and levels may lie nearer one edge or both than is given.", "The functionals r²SCAN, HSE06 and DD-RSH-CAM agree that this defect can turn positive (a donor level) or negative (an acceptor level), and that it is stable at a charge of +2, +1 and −1. A level counts here however deep it is, and needn't dope the crystal. Further charges may be stable in r²SCAN and HSE06. Of the levels that can be compared, (+2/+1) differs most: r²SCAN, HSE06 and DD-RSH-CAM put it 6%, 2% and 17% of the way up their gaps, and differ by 15% of the gap. These results aren't independent: each hybrid starts from r²SCAN's structures and spins and tries no other charge, and r²SCAN takes HSE06's band edges.", "Across a series of dopants between the atoms in this crystal, r²SCAN and HSE06 agree on the trend of the levels that both give as values. Among 7 dopants, 26 pairs of those levels have the same charges and lie at least 5% of the gap apart in some functional, and both put 26 of these pairs in the same order. That leaves out any level that one of them doesn't settle, on which they may agree less. On whether a dopant can turn positive, negative, both or neither anywhere in the gap, they agree for 8 of the 8 whose stable charges both give. DD-RSH-CAM has too few of those levels to be compared."]}, "run_times": {"this_property": ["Our DFT code, r²SCAN DFPT permittivity and Born charges with their ground state (9 atoms, 5×5×5 k-mesh, further k-points of its own for the field's response): 7 s on 4 vCPUs (AMD EPYC 9R45).", "Our DFT code, RPA@r²SCAN dielectric matrix at one q-point with its ground state (9 atoms, 9 k-points, 1,021 empty bands, 150 eV screening cutoff): 10 s on 16 vCPUs (AMD EPYC).", "Our DFT code, DD-RSH-CAM single point (9 atoms, 4×4×4 k-mesh): 12 s on 16 vCPUs (AMD EPYC).", "Our DFT code, DD-RSH-CAM's screened stand-in single point with band energies (9 atoms, 4×4×4 k-mesh, bands at 3 k-points): 17 s on 16 vCPUs (AMD EPYC).", "Our DFT code, r²SCAN single point (9 atoms, 5×5×5 k-mesh): 3 s on 4 vCPUs (AMD EPYC).", "Our DFT code, HSE06 single point with band energies (9 atoms, 4×4×4 k-mesh, bands at 3 k-points): 11 s on 16 vCPUs (AMD EPYC).", "Our DFT code, r²SCAN single point with band energies (9 atoms, 180 k-points, bands at 4 k-points): 4 s on 4 vCPUs (AMD EPYC).", "Our DFT code, r²SCAN DFPT Γ-point phonons, permittivity and Born charges with their ground state (9 atoms, 5×5×5 k-mesh, further k-points of its own for the field's response): 11 s on 16 vCPUs (AMD EPYC).", "pydefect, finite-size charge corrections, 29 runs: 2 to 3 s each on 4 vCPUs, summing to 69 s.", "Its runs, timed or not, include those on the perfect crystal, and the semilocal search for the defect's structures."]}}